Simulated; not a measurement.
{"molecule": "Ir(dmae)", "what": "How (2-dimethylaminoethoxo)iridium ionises, takes up an electron and breaks into ions, in the gas", "formula": "C4H10IrNO", "ligands": {"dmae": "2-dimethylaminoethoxo"}, "about": "Each species is calculated as one molecule in vacuum, in its lowest form found. Molecules are chosen to fill series, and some have never been made.", "series": ["The ions of M(dmae), in the gas", "The ions of IrX, in the gas", "Ions by the loss of dmae from M(dmae), in the gas", "Ions by the loss of X from IrX, in the gas"], "method": {"program": "PySCF 2.15.1, with density fitting. Our own code converges most of its orbitals, by direct minimisation, moves the atoms, and does some of its sums in a faster order.", "structures": "Relaxed in ωB97X-D3(BJ) and def2-TZVP (def2-SVP on C and H past 12 atoms), with core potentials beyond Kr, and with diffuse s and p functions for an anion. Differences of its forces gave the harmonic vibrations. Hirshfeld's charges and spins rest on spherical, spin-restricted Hartree–Fock atoms in their ground configurations, with fractional fillings.", "search": "A neutral's shapes, conformers and spins were searched with the learned potential OrbMol-v2, and then with DFT. Each ion was relaxed in its likely spins, first in def2-SVP, from the neutral's structure, from forms that the potential proposed and, with up to 8 atoms, from stretched and bent ones. It's the lowest form that any start reached, even if its bonds changed. Other isomers weren't searched for, and may lie lower. dmae⁺ was also given a start with a hydrogen moved on to its N. For dmae⁺, a low form with other bonds that the search had passed over was then tried in ωB97M-V. Whatever its spin, such a further form is given only if, with the shared terms, it's over 0.05 eV below the first in ωB97M-V, and below it in another functional too.", "energies": "Differences of single points on those structures, with all electrons and scalar relativity (X2C), in x2c-TZVPPall with diffuse s, p and d functions (on H, x2c-TZVPall with a diffuse s). Each electronic state is the lowest found in ωB97X-D3(BJ), and the other methods start from it. Open shells are unrestricted, and so is a singlet where that was found to lower it. The main method is ωB97M-V, whose VV10 term is added after convergence, and B2GP-PLYP is a double hybrid. Each species has the spin that is lowest in ωB97M-V, unless all three other functionals put another lower. PBE0, and r²SCAN more so, tend to spread a hole or an extra electron too widely, which makes such ions too stable. An anion counts only if it holds its electron, in ωB97M-V and at its own structure, since the energy of one that doesn't depends on the basis.", "CCSD(T)": "On BHandHLYP's determinant of the same state, in x2c-QZVPPall with diffuse s to f functions (on H, x2c-TZVPPall with diffuse s and p). The empty orbitals are cut to the natural ones with fillings over about 10⁻⁴, and MP2 adds the rest. The valence is correlated, with the outer core of groups 1 to 12 and the filled d shell of groups 13 and 14. It isn't extrapolated to a complete basis.", "shared_terms": "Every method's value includes the same spin–orbit shift, from two-component X2C with Boettger's screening, in a split-valence basis, with 30% exact and 70% non-collinear Slater exchange, whose spin part is scaled where a transition metal's spin would otherwise change. In tests that scaling itself lowered a state by up to 0.14 eV (2% of an ionisation energy), and which states had it isn't recorded. The shift can also miss much of a degenerate level's lowering, which matters most in small radicals of heavy metals. Adiabatic values and thresholds are for 0 K, with the same unscaled zero-point energies. Vertical ones have none. An affinity is positive where the anion lies below the neutral.", "neutrals_whose_search_was_refined_in_PBE0-D3(BJ)_in_dft": ["dmae"]}, "checks_against_measurements": ["On 24 measured vertical ionisation energies of transition metals' compounds (d⁰ and d¹⁰ halides and oxides, metallocenes and two carbonyls), ωB97M-V is off by a mean of 0.22 eV (2.3%), which passes the limit of 5% that was set beforehand, as do its trends. It had no case like this one, so this counts as unchecked.", "On 23 measured adiabatic ionisation energies of transition metals' compounds (small oxides, carbonyls, Cp compounds and three monofluorides), ωB97M-V is off by a mean of 0.22 eV (2.9%), which passes the limit of 5% that was set beforehand, as do its trends. It had no case like this one, so this counts as unchecked.", "On 36 measured adiabatic electron affinities of transition metals' compounds (mostly oxides and carbonyls, with only two halides), ωB97M-V is off by a mean of 0.20 eV (9.8%), which passes the limit of 12% that was set beforehand, as do its trends. It had no case like this one, so this counts as unchecked.", "On 14 measured vertical detachment energies (two thirds of them of metal halides' closed-shell anions), ωB97M-V is off by a mean of 0.13 eV (2.7%), but that is too few to judge. It gave no value for 1 more. Its mean signed error is -2.0%, and its largest is 0.22 eV. Its differences between related molecules are 17% off, and 5 of the 5 that are clearly not zero have the right sign. The other methods' mean errors are PBE0-D3(BJ) 11.1% on 14, r²SCAN-D4 15.0% on 14, B2GP-PLYP-D3(BJ) 5.4% on 14, CCSD(T) 1.2% on 14.", "On 16 measured thresholds of dissociative ionisation (of halomethanes, three hydrides and three carbonyls), ωB97M-V is off by a mean of 0.25 eV (2.1%), which passes the limit of 3% that was set beforehand, as do its trends. It had no case like this one, so this counts as unchecked.", "Vertical affinities and the other thresholds have no check of their own."], "check_of_the_search": "120 of these molecules, of up to 25 atoms, were drawn at random and calculated again from other starts, with twice the search. Of 63 main-group ones, 59 kept their ionisation energies and adiabatic affinity within 0.05 eV (about 0.5% of an ionisation energy), and in 1 a value changed by over 0.2 eV or only one search found the ion. Of 57 with a transition metal, 54 kept their ionisation energies and adiabatic affinity within 0.05 eV (about 0.5% of an ionisation energy), and in none a value changed by over 0.2 eV or only one search found the ion.", "check_in_a_second_code": "Psi4 1.11 repeated ωB97M-V's single points for 56 small molecules drawn at random, from its own first guess and with no search for the electronic state. Of 99 adiabatic ionisation energies and affinities, 88 agree within 0.02 eV (about 0.2% of an ionisation energy, or 1% of an affinity), and 9 differ by over 0.1 eV. In 8 of those Psi4's total energies are the higher, as they would be if it stopped in a higher state. The median difference is 0.3 meV. ", "doubts": ["Some of these results are doubtful; see the notes after them."], "ionisation": {"vertical_ionisation_energy": {"eV": {"ωB97M-V": 6.19, "PBE0-D3(BJ)": 6.12, "r²SCAN-D4": 6.06, "B2GP-PLYP-D3(BJ)": 6.29, "CCSD(T)": 6.31}, "agreement": "They agree on its sign, and span 0.25 eV (4% of ωB97M-V's).", "of_which_eV": {"spin–orbit": -0.04}}, "adiabatic_ionisation_energy": {"eV": {"ωB97M-V": 6.08, "PBE0-D3(BJ)": 6.0, "r²SCAN-D4": 5.95, "B2GP-PLYP-D3(BJ)": 6.12, "CCSD(T)": 6.21}, "agreement": "They agree on its sign, and span 0.26 eV (4% of ωB97M-V's).", "of_which_eV": {"zero-point": 0.03, "spin–orbit": 0.01}}, "the_ion's_relaxation_from_the_neutral's_structure_in_ωB97M-V_eV": -0.2, "the_orbital_that_is_emptied_in_ωB97M-V": {"percent_on": {"Ir 5d": 79, "O 2p": 15}, "rms_radius_Å": 1.4, "without_that_electron_it_is_a": "doublet"}}, "attachment": {"vertical_electron_affinity": {"eV": {"ωB97M-V": 0.09, "PBE0-D3(BJ)": 0.23, "r²SCAN-D4": 0.38, "B2GP-PLYP-D3(BJ)": 0.14, "CCSD(T)": 0.21}, "agreement": "They agree on its sign, and span 0.29 eV (322% of ωB97M-V's).", "of_which_eV": {"spin–orbit": 0.02}}, "adiabatic_electron_affinity": {"eV": {"ωB97M-V": 0.58, "PBE0-D3(BJ)": 0.62, "r²SCAN-D4": 0.75, "B2GP-PLYP-D3(BJ)": 0.48, "CCSD(T)": 0.56}, "agreement": "They agree on its sign, and span 0.27 eV (47% of ωB97M-V's).", "of_which_eV": {"zero-point": 0.09, "spin–orbit": -0.04}}, "anion's_vertical_detachment_energy": {"eV": {"ωB97M-V": 0.89, "PBE0-D3(BJ)": 0.96, "r²SCAN-D4": 1.06, "B2GP-PLYP-D3(BJ)": 1.01, "CCSD(T)": 1.1}, "agreement": "They agree on its sign, and span 0.21 eV (24% of ωB97M-V's).", "of_which_eV": {"spin–orbit": -0.2}}, "the_ion's_relaxation_from_the_neutral's_structure_in_ωB97M-V_eV": -0.46, "the_extra_electron's_orbital_in_the_relaxed_anion_in_ωB97M-V": {"percent_on": {"Ir 6s": 55, "Ir 5d": 9, "O 2p": 7, "beyond the free atoms' filled and partly filled shells": 21}, "rms_radius_Å": 2.1, "without_that_electron_it_is_a": "triplet"}}, "breaking": {"a_threshold_is": "The least energy that an electron has to bring, for two parts at rest in their lowest forms. An ion can appear later than that, since no barrier or rate of breaking is calculated, and attachment happens only at the molecule's resonances, which aren't calculated either. A negative threshold means that the step gives out energy. To break a bond into neutrals or an ion pair, an electron usually has to excite the molecule first, which can take several eV more than the energy given. Only the breaks that are listed were calculated, and another, such as one within a ligand or the loss of H2 or HX, may need less.", "breaks": [{"parts": [{"species": "Ir", "name": "iridium atom", "spins": {"Ir": "quartet", "Ir⁺": "quintet", "Ir⁻": "triplet"}, "in_ωB97M-V_eV": {"adiabatic ionisation energy": 8.86, "adiabatic electron affinity": 1.39}}, {"species": "dmae", "name": "2-dimethylaminoethoxyl radical", "spins": {"dmae": "doublet", "dmae⁺": "singlet", "dmae⁻": "singlet"}, "in_ωB97M-V_eV": {"adiabatic ionisation energy, to dmae⁺ (rearranged)": 4.69, "adiabatic electron affinity": 1.74}, "notes": ["dmae⁺ has 1 stretched or broken C–H bond (2.31 Å) and 1 new N–H contact at a bonding distance (1.03 Å).", "In the search's def2-SVP, the lowest form with the neutral's bonds is a triplet 3.1 eV higher, which may not be a minimum."]}], "thresholds": [{"bond dissociation energy at 0 K": "Ir(dmae) → Ir + dmae", "eV": {"ωB97M-V": 3.34, "PBE0-D3(BJ)": 3.12, "r²SCAN-D4": 3.25, "B2GP-PLYP-D3(BJ)": 3.65, "CCSD(T)": 3.66}, "agreement": "They agree on its sign, and span 0.54 eV (16% of ωB97M-V's).", "of_which_eV": {"zero-point": -0.15, "spin–orbit": -0.29}}, {"dissociative ionisation": "e⁻ + Ir(dmae) → Ir⁺ + dmae + 2 e⁻", "eV": {"ωB97M-V": 12.21, "PBE0-D3(BJ)": 11.98, "r²SCAN-D4": 12.09, "B2GP-PLYP-D3(BJ)": 12.46, "CCSD(T)": 12.33}, "agreement": "They agree on its sign, and span 0.48 eV (4% of ωB97M-V's).", "of_which_eV": {"zero-point": -0.15, "spin–orbit": -0.23}, "dissociation_energy_of_Ir(dmae)⁺_into_these_in_ωB97M-V_eV": 6.13}, {"dissociative ionisation": "e⁻ + Ir(dmae) → Ir + dmae⁺ (rearranged) + 2 e⁻", "eV": {"ωB97M-V": 8.03, "PBE0-D3(BJ)": 8.02, "r²SCAN-D4": 8.31, "B2GP-PLYP-D3(BJ)": 8.21, "CCSD(T)": 8.26}, "agreement": "They agree on its sign, and span 0.29 eV (4% of ωB97M-V's).", "of_which_eV": {"zero-point": -0.01, "spin–orbit": -0.29}, "dissociation_energy_of_Ir(dmae)⁺_into_these_in_ωB97M-V_eV": 1.96}, {"dissociative attachment": "e⁻ + Ir(dmae) → Ir⁻ + dmae", "eV": {"ωB97M-V": 1.95, "PBE0-D3(BJ)": 1.71, "r²SCAN-D4": 1.66, "B2GP-PLYP-D3(BJ)": 2.15, "CCSD(T)": 2.0}, "agreement": "They agree on its sign, and span 0.49 eV (25% of ωB97M-V's).", "of_which_eV": {"zero-point": -0.15, "spin–orbit": -0.07}, "dissociation_energy_of_Ir(dmae)⁻_into_these_in_ωB97M-V_eV": 2.53}, {"dissociative attachment": "e⁻ + Ir(dmae) → Ir + dmae⁻", "eV": {"ωB97M-V": 1.61, "PBE0-D3(BJ)": 1.56, "r²SCAN-D4": 1.74, "B2GP-PLYP-D3(BJ)": 1.83, "CCSD(T)": 1.82}, "agreement": "They agree on its sign, and span 0.27 eV (17% of ωB97M-V's).", "of_which_eV": {"zero-point": -0.2, "spin–orbit": -0.29}, "dissociation_energy_of_Ir(dmae)⁻_into_these_in_ωB97M-V_eV": 2.19}, {"ion pair": "e⁻ + Ir(dmae) → Ir⁻ + dmae⁺ (rearranged) + e⁻", "eV": {"ωB97M-V": 6.64, "PBE0-D3(BJ)": 6.61, "r²SCAN-D4": 6.72, "B2GP-PLYP-D3(BJ)": 6.7, "CCSD(T)": 6.6}, "agreement": "They agree on its sign, and span 0.12 eV (2% of ωB97M-V's).", "of_which_eV": {"zero-point": -0.01, "spin–orbit": -0.07}}]}], "notes": ["In ωB97M-V the lowest dissociative ionisation here is e⁻ + Ir(dmae) → Ir + dmae⁺ (rearranged) + 2 e⁻, at 8.03 eV. It's the lowest in the other methods too.", "Of the thresholds given, the lowest whose ion keeps its own bonds is e⁻ + Ir(dmae) → Ir⁺ + dmae + 2 e⁻, at 12.21 eV.", "In ωB97M-V the lowest dissociative attachment here is e⁻ + Ir(dmae) → Ir + dmae⁻, at 1.61 eV. Another is lower in r²SCAN-D4."]}, "structures": [{"species": "Ir(dmae)", "spin": "singlet", "spins_relaxed": ["singlet", "triplet", "quintet"], "electronic_energies_of_other_low_spins_over_this_one_eV": {"triplet": {"ωB97M-V": 0.24, "PBE0-D3(BJ)": 0.25, "r²SCAN-D4": 0.23, "B2GP-PLYP-D3(BJ)": 0.4}}, "starts_relaxed": {"by the learned potential": 58, "by DFT": 3}, "in_ωB97X-D3(BJ)": {"parts": [{"part": "Ir", "count": 1, "Hirshfeld_charge_e": -0.05}, {"part": "dmae", "count": 1, "distances_Å": {"Ir–O": 1.938, "Ir–N": 2.022}, "Hirshfeld_charge_e": 0.05}], "angles_degrees": {"N–Ir–O": [87]}, "zero_point_energy_eV": 3.992, "atoms_Å": "Ir 0.000 0.000 0.000; O 1.133 1.400 0.714; C 2.068 1.807 -0.246; C 2.533 0.587 -1.029; N 1.320 -0.154 -1.524; C 0.795 0.500 -2.748; C 1.690 -1.547 -1.850; H 2.939 2.268 0.255; H 1.652 2.569 -0.938; H 3.063 -0.093 -0.348; H 3.187 0.831 -1.885; H 0.517 1.535 -2.520; H -0.100 -0.036 -3.086; H 1.564 0.481 -3.541; H 2.459 -1.560 -2.644; H 0.796 -2.081 -2.201; H 2.070 -2.039 -0.948"}}, {"species": "Ir(dmae)⁺", "spin": "doublet", "⟨S²⟩_in_ωB97M-V": 0.76, "spins_relaxed": ["doublet", "quartet", "sextet"], "starts_relaxed": {"by the learned potential": 22, "by DFT": 4}, "in_ωB97X-D3(BJ)": {"parts": [{"part": "Ir", "count": 1, "Hirshfeld_charge_e": 0.46, "Hirshfeld_spin": 0.79}, {"part": "dmae", "count": 1, "distances_Å": {"Ir–O": 1.832, "Ir–N": 2.017}, "Hirshfeld_charge_e": 0.54, "Hirshfeld_spin": 0.21}], "angles_degrees": {"N–Ir–O": [88]}, "zero_point_energy_eV": 4.021, "atoms_Å": "Ir 0.000 0.000 0.000; O 0.984 1.431 0.584; C 2.041 1.835 -0.303; C 2.499 0.613 -1.075; N 1.279 -0.137 -1.554; C 0.709 0.514 -2.770; C 1.641 -1.544 -1.875; H 2.856 2.244 0.312; H 1.662 2.637 -0.956; H 3.048 -0.065 -0.407; H 3.137 0.862 -1.937; H 0.464 1.560 -2.555; H -0.204 -0.016 -3.071; H 1.447 0.462 -3.586; H 2.396 -1.555 -2.677; H 0.744 -2.077 -2.220; H 2.047 -2.032 -0.980"}}, {"species": "Ir(dmae)⁻", "spin": "quartet", "⟨S²⟩_in_ωB97M-V": 3.76, "spins_relaxed": ["doublet", "quartet"], "electronic_energies_of_other_low_spins_over_this_one_eV": {"doublet": {"ωB97M-V": 0.14, "PBE0-D3(BJ)": 0.16, "r²SCAN-D4": 0.21, "B2GP-PLYP-D3(BJ)": 0.25}}, "starts_relaxed": {"by the learned potential": 28, "by DFT": 4}, "in_ωB97X-D3(BJ)": {"parts": [{"part": "Ir", "count": 1, "Hirshfeld_charge_e": -0.51, "Hirshfeld_spin": 2.7}, {"part": "dmae", "count": 1, "distances_Å": {"Ir–O": 2.08, "Ir–N": 2.387}, "Hirshfeld_charge_e": -0.49, "Hirshfeld_spin": 0.3}], "angles_degrees": {"N–Ir–O": [79]}, "zero_point_energy_eV": 3.905, "atoms_Å": "Ir 0.000 0.000 0.000; O 1.248 1.609 0.421; C 2.240 1.868 -0.500; C 2.697 0.603 -1.235; N 1.559 -0.125 -1.802; C 0.976 0.559 -2.946; C 1.909 -1.495 -2.137; H 3.151 2.297 -0.015; H 1.928 2.631 -1.256; H 3.168 -0.066 -0.498; H 3.449 0.841 -2.024; H 0.649 1.564 -2.652; H 0.087 0.005 -3.280; H 1.700 0.640 -3.790; H 2.703 -1.543 -2.918; H 1.013 -2.021 -2.498; H 2.257 -2.012 -1.231"}}], "notes_on_the_results": {"doubts": ["CCSD(T) is unsure, since its triples move it by 0.72 eV for e⁻ + Ir(dmae) → Ir⁺ + dmae + 2 e⁻.", "The doublet of Ir(dmae)⁻ lies too close to its quartet to be sure of its spin.", "The methods disagree on the spin of Ir⁺: the triplet is lower in ωB97M-V, by up to 0.13 eV. The relaxed Ir⁺ is taken as the quintet in every method.", "In the reference determinant of CCSD(T), Ir(dmae)⁻ at the neutral's structure is a mixture of spins (⟨S²⟩ is 0.97, against 0.75 for a pure doublet), which makes CCSD(T) less sure."]}, "run_times": ["search over shapes, conformers and spins, with the learned potential OrbMol-v2 (17 atoms): 51 s on 4 vCPUs (AMD EPYC).", "ωB97X-D3(BJ) relaxations of a neutral species, with its vibrations, and its single points in four functionals and with spin–orbit coupling, and its ions at that structure, its Hartree–Fock orbitals and its dipole in small fields, in PySCF, 2 runs (16 to 17 atoms): 694 to 1,532 s each on 8 vCPUs (AMD EPYC).", "CCSD(T) in a quadruple-zeta basis, in PySCF, 6 runs (17 atoms): 1,214 to 12,360 s each on 32 vCPUs (AMD EPYC, Intel Xeon).", "search over the ions' shapes, conformers and spins, with the learned potential OrbMol-v2, 2 runs (16 to 17 atoms): 45 to 144 s each on 4 vCPUs (AMD EPYC).", "ωB97X-D3(BJ) relaxations of a cation, with its vibrations, and its single points in four functionals and with spin–orbit coupling, in PySCF, 2 runs (16 to 17 atoms): 469 to 1,840 s each on 8 vCPUs (AMD EPYC, Intel Xeon).", "ωB97X-D3(BJ) relaxations of an anion, with its vibrations, and its single points in four functionals and with spin–orbit coupling, in PySCF, 2 runs (16 to 17 atoms): 386 to 4,012 s each on 8 vCPUs (AMD EPYC).", "ωB97X-D3(BJ) relaxations of a neutral species, with its vibrations, and its single points in four functionals and with spin–orbit coupling, and its ions at that structure, its Hartree–Fock orbitals and its dipole in small fields, in PySCF (1 atoms): 168 s on 4 vCPUs (AMD EPYC).", "CCSD(T) in a quadruple-zeta basis, in PySCF, 3 runs (1 atoms): 50 to 87 s each on 4 vCPUs (AMD EPYC).", "ωB97X-D3(BJ) relaxations of a cation, with its vibrations, and its single points in four functionals and with spin–orbit coupling, in PySCF (1 atoms): 110 s on 4 vCPUs (AMD EPYC).", "ωB97X-D3(BJ) relaxations of an anion, with its vibrations, and its single points in four functionals and with spin–orbit coupling, in PySCF (1 atoms): 156 s on 4 vCPUs (Intel Xeon).", "CCSD(T) in a quadruple-zeta basis, in PySCF, 6 runs (16 atoms): 295 to 1,180 s each on 16 vCPUs (AMD EPYC, Intel Xeon).", "ωB97X-D3(BJ) relaxations of a cation, with a single point in ωB97M-V, in PySCF (16 atoms): 28 s on 4 vCPUs (AMD EPYC)."]}